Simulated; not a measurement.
{"formula": "Rb2FeTe2", "space_group": "Ibam", "property": "relaxed structure and formation energy", "method": {"name": "r²SCAN+rVV10", "program": "dft"}, "notes": ["A learned potential took the relaxation's first steps, and DFT finished it. No distortion of lower symmetry was looked for, except any that an order of spins or orbitals brings, so the crystal may be unstable against one.", "The values with spin–orbit coupling rest on a further run, with no atom moved and the spins started along c. All the others leave it out.", "The hull is built from a list of measured and predicted phases of these elements, in the same method. Most of those were relaxed by a learned potential and then loosely by DFT, which in a few left the potential's cell as it was.", "In our tests the cohesive energies of 22 transition metals missed by 0.4 eV per atom on average, and a compound carries its elements' errors in proportion.", "The formation energy is relative to bcc Rb, ferromagnetic bcc Fe and trigonal Te.", "Our list of phases has no other structure of this formula, so none was compared.", "Its gap is called direct or indirect in the zone of the magnetic cell, which is twice as large as the crystal's primitive cell and folds its bands.", "Without a U, the gap in r²SCAN+rVV10 of a compound with moments on an open d shell can be several times too narrow.", "r²SCAN+rVV10 can choose the wrong magnetic order, or give one to a crystal that really has none.", "r²SCAN puts the magnetic metals Cr, Fe and Co too low in energy beside many of their compounds, so this crystal's energy above the hull may be too high."], "structure": {"cell": {"a": 7.583, "b": 14.556, "c": 6.778}, "sites": [["Rb", "8j", 0.1736, 0.3556, 0], ["Fe", "4a", 0, 0, 0.25], ["Te", "8j", 0.1873, 0.1026, 0]], "relaxed_in": "r²SCAN+rVV10", "before_relaxation": {"source": "a calculated one from the Open Quantum Materials Database", "space_group": "Ibam", "cell": {"a": 7.697, "b": 14.731, "c": 6.832}, "sites": [["Rb", "8j", 0.1743, 0.3561, 0], ["Fe", "4a", 0, 0, 0.25], ["Te", "8j", 0.1838, 0.1009, 0]]}}, "values": {"formation_energy_eV_per_atom": -0.829, "energy_above_hull_meV_per_atom": 16, "cohesive_energy_eV_per_atom": 3.15, "band_gap_eV": 1.1, "gap_is_direct": true, "least_direct_gap_eV": 1.1, "density_g_per_cm3": 4.28, "volume_Å3_per_atom": 37.4, "magnetic_order": "antiferromagnetic", "kind_of_order_is_decided_in_this_method": true, "net_moment_μB_per_formula_unit": 0.0, "formation_energy_with_spin_orbit_eV_per_atom": -0.823, "band_gap_with_spin_orbit_eV": 1.11, "dimensions_of_bonding": 3, "is_polar": false, "nearest_neighbours_Å": {"Fe–Te": 2.67, "Rb–Te": 3.6}, "neighbours": {"Rb": "6 Te at 3.60 to 3.94 Å and 2 Fe at 3.66 Å [RbTe₆ octahedron, angles 65 to 105°]", "Fe": "4 Te at 2.67 Å [FeTe₄ tetrahedron, angles 101 to 116°]", "Te": "2 Fe at 2.67 Å (79° apart) and 6 Rb at 3.60 to 3.94 Å"}, "shortest_distances_of_other_pairs_Å": {"Fe–Fe": 3.39}, "lowest_mixture_of_other_formulas": [{"formula": "Rb3FeTe3", "space_group": "Cmce", "share_of_atoms": 0.933, "formation_energy_eV_per_atom": -0.905, "structure_is_by_analogy": true}, {"formula": "Fe", "share_of_atoms": 0.067}], "energy_above_that_mixture_meV_per_atom": 16}, "notes_on_the_results": {"notes": ["Through its 4 Te, Fe shares edges with 2 Fe. That count leaves out Rb.", "The relaxed crystal is itself among the listed phases, one built by analogy with a form of Rb₂MnTe₂."], "on_the_method": {"known_error": "On compounds with a large volume per atom in our tests, it missed measured formation enthalpies by 0.06 eV per atom and volumes by 1.7% on average. Its competing phases and elements may have used any of our builds. Put on one zero, their energies agreed within 0.13 meV per atom in nine of ten, but about one magnetic run in fifty ended in another state."}}, "run_times": {"relaxation_and_ground_state": ["The learned potential PET-OMat, first guess at the structure, which DFT may not use (10 atoms): 8 s on 4 vCPUs (AMD EPYC).", "r²SCAN+rVV10 single point, 7 runs: from 7 s (10 atoms, 16 k-points, light settings) to 32 s (10 atoms, 16 k-points, spin-polarised, light settings) on 4 vCPUs (Intel Xeon), summing to 2.4 min.", "r²SCAN+rVV10 single point, 4 runs (20 atoms, spin-polarised, light settings): from 10 s to 21 s (both of those: 16 k-points) on 16 vCPUs (Intel Xeon), summing to 66 s.", "r²SCAN+rVV10 relaxation, 3 runs (spin-polarised): from 22 s (10 atoms, 120 k-points, 2 steps) to 35 s (20 atoms, 60 k-points, 2 steps) on 16 vCPUs (Intel Xeon), summing to 82 s.", "r²SCAN+rVV10 single point with band energies, 3 runs (20 atoms, spin-polarised): from 27 s (8 k-points, bands at 14 k-points) to 55 s (60 k-points, bands at 37 k-points) on 16 vCPUs (Intel Xeon), summing to 2.2 min.", "r²SCAN+rVV10+SOC single point with band energies (20 atoms, 8 k-points, bands at 14 k-points): 47 s on 16 vCPUs (Intel Xeon).", "Together these used 97 vCPU-minutes."]}}